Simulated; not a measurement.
{"formula": "Bi2MgTiO6", "space_group": "R3", "property": "infrared spectrum", "method": {"name": "r²SCAN, from the harmonic vibrations at Γ and the Born charges", "program": "dft", "known_error": "In our tests of r²SCAN on 200 measured infrared and Raman lines of 41 crystals, half of the frequencies were within 1.6% and nine in ten within 7%, soft ones worst, but no intensity was compared with a measurement."}, "notes": ["By symmetry, the optical modes are 9A + 9E, seen in both Raman and infrared spectra.", "Only a few kinds of bond are examined in naming a mode's motion, so it may also stretch others.", "The lines are at their harmonic, transverse frequencies. Stability away from Γ wasn't calculated. Intensities are areas, averaged over directions and for a mole of the formula as it's written. A relative one has the largest as 100. Brackets give the direction of the field that is absorbed. Only the main shares of the kinetic energy are given.", "r²SCAN can greatly overstate the polar distortion of a salt of Pb or Bi, and the frequencies and the static permittivity may then be well off.", "The values leave out spin–orbit coupling.", "The remaining notes are on the crystal's structure and ground state.", "With spin–orbit coupling a gap in r²SCAN is usually too narrow, so it needn't be nearer the real one than the gap without."], "caution": "Some of these results are doubtful; see the notes after them.", "values": {"infrared_active_lines": 18, "strongest_line_cm-1": 327, "its_intensity_km_per_mol": 2581, "total_intensity_km_per_mol": 11817, "highest_polar_longitudinal_frequency_cm-1": 711, "lines": [{"frequency_cm-1": 79, "symmetry": "E (⊥ c)", "relative_intensity": 13, "raman_active": true, "kinetic_energy": "Bi 91%"}, {"frequency_cm-1": 114, "symmetry": "A (∥ c)", "relative_intensity": 0, "raman_active": true, "kinetic_energy": "Bi 91%"}, {"frequency_cm-1": 137, "symmetry": "E (⊥ c)", "relative_intensity": 84, "raman_active": true, "kinetic_energy": "O 52%, Bi 31%"}, {"frequency_cm-1": 164, "symmetry": "A (∥ c)", "relative_intensity": 26, "raman_active": true, "kinetic_energy": "O 66%, Bi 18%"}, {"frequency_cm-1": 242, "symmetry": "A (∥ c)", "relative_intensity": 0, "raman_active": true, "kinetic_energy": "O 69%"}, {"frequency_cm-1": 243, "symmetry": "E (⊥ c)", "relative_intensity": 10, "raman_active": true, "kinetic_energy": "O 85%"}, {"frequency_cm-1": 285, "symmetry": "A (∥ c)", "relative_intensity": 6, "raman_active": true, "kinetic_energy": "O 94%"}, {"frequency_cm-1": 316, "symmetry": "E (⊥ c)", "relative_intensity": 18, "raman_active": true, "kinetic_energy": "O 55%, Ti 25%, Mg 16%"}, {"frequency_cm-1": 326, "symmetry": "A (∥ c)", "relative_intensity": 50, "raman_active": true, "kinetic_energy": "Mg 69%, O 30%"}, {"frequency_cm-1": 327, "symmetry": "E (⊥ c)", "relative_intensity": 100, "raman_active": true, "kinetic_energy": "Mg 58%, O 36%"}, {"frequency_cm-1": 353, "symmetry": "E (⊥ c)", "relative_intensity": 22, "raman_active": true, "kinetic_energy": "O 91%"}, {"frequency_cm-1": 384, "symmetry": "A (∥ c)", "relative_intensity": 34, "raman_active": true, "kinetic_energy": "Ti 58%, O 32%"}, {"frequency_cm-1": 402, "symmetry": "E (⊥ c)", "relative_intensity": 12, "raman_active": true, "kinetic_energy": "O 95%"}, {"frequency_cm-1": 473, "symmetry": "A (∥ c)", "relative_intensity": 7, "raman_active": true, "kinetic_energy": "O 98%"}, {"frequency_cm-1": 488, "symmetry": "E (⊥ c)", "relative_intensity": 2, "raman_active": true, "kinetic_energy": "O 80%"}, {"frequency_cm-1": 539, "symmetry": "E (⊥ c)", "relative_intensity": 70, "raman_active": true, "kinetic_energy": "O 83%, Ti 16%", "motion": "stretches Ti–O"}, {"frequency_cm-1": 554, "symmetry": "A (∥ c)", "relative_intensity": 3, "raman_active": true, "kinetic_energy": "O 96%", "motion": "stretches Ti–O"}, {"frequency_cm-1": 705, "symmetry": "A (∥ c)", "relative_intensity": 2, "raman_active": true, "kinetic_energy": "O 98%", "motion": "stretches Ti–O"}]}, "structure": {"cell": {"a": 5.589, "c": 13.98}, "sites": [["Bi", "3a", 0, 0, 0], ["Bi", "3a", 0, 0, 0.493], ["Mg", "3a", 0, 0, 0.7162], ["Ti", "3a", 0, 0, 0.2173], ["O", "9b", 0.1041, 0.3623, 0.7821], ["O", "9b", 0.1108, 0.7722, 0.2795]], "relaxed_in": "r²SCAN", "starting_structure": "a calculated one from the Materials Project"}, "ground_state": {"method": "r²SCAN", "program": "dft", "energy_above_hull_meV_per_atom": 14, "magnetic_order": "none"}, "notes_on_the_results": {"notes": ["The second strongest line, at 137 cm⁻¹, is 84% as strong as the strongest, so a small error could make them change places.", "The Born charges, as means over directions and each element's atoms, are 4.62 for Bi, 2.49 for Mg, 4.75 for Ti and −2.75 for O. A line's dipole needn't follow from the mean Born charges, since their principal values run from −4.03 to −1.59 for O.", "The remaining notes are on the crystal's structure and ground state.", "Without spin–orbit coupling, a wide gap in r²SCAN of an oxide of Bi is typically within about 10% of the measured edge of absorption."]}, "run_times": {"this_property": ["r²SCAN DFPT Γ-point phonons, permittivity and Born charges with their ground state (10 atoms, 4×4×4 k-mesh, further k-points of its own for the field's response): 38 s on 4 vCPUs (Intel Xeon 6975P-C)."]}}